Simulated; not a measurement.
{"formula": "TiCoAl", "space_group": "Pnma", "property": "orbital make-up of the electronic states", "method": {"name": "r²SCAN, with Löwdin's projections of the states", "program": "our DFT code", "known_error": "In our tests on 61 crystals, our DFT code and VASP agreed within 0.05 eV on a centre and 1 point on a share nine times in ten, but another choice of orbitals often changes a share by 10 to 60% of itself, and typically moves a centre by 0.1 eV, or by 0.3 for an early metal's d and 0.7 for a metal's p."}, "notes": ["Our DFT code projects the states on free atoms' orbitals, made orthogonal by Löwdin's method, and our own script averages over energy, so counts and shares are approximate.", "A shell's centre is the mean energy of the middle 80% of its filled states, over all its element's atoms, and its marks are the means around their 10% and 90% points. Its count includes its share of the bonds, so a formally empty shell has one too.", "Energies are from the Fermi level, and states are counted down to −12 eV, or −17 for Ti 3d and Al 3p. A shell may have gaps between its marks, so its centre is a mean and needn't be a level. Weight in a distant band can pull a mark far out, and the centre too.", "Densities of states are of both spins, and are converged to about 5%, except beside narrow peaks and in dips. Those at the Fermi level are averaged over about 0.1 eV, so beside a steep edge they take in its tail.", "The rest of the states lies in shells that aren't named, such as most elements' outer s, or in no orbital, as between the atoms. Most metals' empty p shells aren't projected on, so their neighbours' counts and shares take in part of that weight.", "The remaining notes are on the crystal's structure and ground state.", "r²SCAN puts the magnetic metals Cr, Fe and Co too low in energy beside many of their compounds, so one that has been made can seem unstable, most of all where that element is among its competing phases."], "caution": "The crystal's structure or ground state is in some doubt; see the notes after the results.", "structure": {"cell": {"a": 5.737, "b": 4.069, "c": 7.056}, "sites": [["Ti", "4c", 0.026, 0.25, 0.178], ["Co", "4c", 0.2271, 0.25, 0.8965], ["Al", "4c", 0.1467, 0.25, 0.5639]], "relaxed_in": "r²SCAN", "starting_structure": "a calculated one from the Open Quantum Materials Database"}, "values": {"filled_shells": {"Ti 3d": {"electrons_per_atom": 2.9, "centre_eV": -2.06, "lower_mark_eV": -4.3, "upper_mark_eV": -0.5}, "Co 3d": {"electrons_per_atom": 8.0, "centre_eV": -1.99, "lower_mark_eV": -3.3, "upper_mark_eV": -1.0}, "Al 3p": {"electrons_per_atom": 2.5, "centre_eV": -3.35, "lower_mark_eV": -6.5, "upper_mark_eV": -0.8}}, "states_at_the_fermi_level_per_eV_per_atom": 0.53, "mean_states_per_eV_per_atom_in_ranges_from_the_fermi_level": {"−1.5 to 0 eV": 0.88, "−0.3 to 0 eV": 0.44, "0 to 0.3 eV": 0.65, "0 to 1.5 eV": 0.89}, "shares_at_the_fermi_level_percent": {"Ti 3d": 47, "Co 3d": 27, "Al 3p": 16, "the rest": 10}, "states_at_the_fermi_level_per_eV_per_atom_of_its_element": {"Ti 3d": 0.74, "Co 3d": 0.43, "Al 3p": 0.25}}, "ground_state": {"method": "r²SCAN", "program": "our DFT code", "energy_above_hull_meV_per_atom": 132, "magnetic_order": "none"}, "notes_on_the_results": {"notes": ["Within 1.5 eV of the Fermi level the density of states, per eV and atom and averaged over about 0.1 eV, is highest (2.03) at −1.45 eV. It stays above half of that from −2.93 to −1.18 eV, which reaches beyond those 1.5 eV. Within 1.5 eV of the Fermi level it is lowest (0.28) at +0.90 eV.", "The remaining notes are on the crystal's structure and ground state.", "Another structure of this formula, one from OQMD in space group P-62m, lies 45 meV per atom below the crystal."]}, "run_times": {"this_property": ["Our DFT code, r²SCAN single point with density of states (12 atoms, 270 k-points, 1,920-point k-mesh for the density of states): 39 s on 16 vCPUs (Intel Xeon)."]}}